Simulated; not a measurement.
{"formula": "ZrCo4Zn", "space_group": "F-43m", "property": "plasma frequency and Fermi velocity", "method": {"name": "r²SCAN", "program": "The DFT code and BoltzTraP2 26.3.1", "known_error": "In our tests on 28 metals, its plasma frequencies missed the measured ones by 13% in the median and were mostly too high, most of all in the magnets Fe and FeSn, at 1.7 and 2.6 times the measured."}, "notes": ["BoltzTraP2 interpolated the bands from 220 irreducible k-points. The sums over the Fermi surface are at 300 K, without spin–orbit coupling. The plasma frequency is Drude's, unscreened. All electrons are taken to have one mean free path λ, which isn't calculated. Correlations that make electrons heavier are left out.", "These are the figures of the magnetic order that is given, and can change much with that order.", "The remaining notes are on the crystal's structure and ground state.", "r²SCAN puts the magnetic metals Cr, Fe and Co too low in energy beside many of their compounds, so one that has been made can seem unstable, most of all where that element is among its competing phases.", "r²SCAN can give a metal moments that are too large, or that the real one lacks, and can choose the wrong order."], "structure": {"cell": {"a": 6.778}, "sites": [["Zr", "4a", 0, 0, 0], ["Co", "16e", 0.6252, 0.6252, 0.6252], ["Zn", "4c", 0.25, 0.25, 0.25]], "relaxed_in": "r²SCAN", "starting_structure": "a calculated one, made by putting other elements into a structure from the Materials Project or the Crystallography Open Database and relaxing it with the learned potential PET-OMat"}, "values": {"plasma_frequency_eV": 3.86, "rms_fermi_velocity_1e5_m_per_s": 2.52, "resistivity_times_mean_free_path_1e-16_ohm_m2": 9.42, "spin_polarisation_of_current_percent": 14}, "ground_state": {"method": "r²SCAN", "program": "dft", "energy_above_hull_meV_per_atom": 14, "magnetic_order": "ferromagnetic"}, "notes_on_the_results": {"notes": ["The mean plasma frequency is 2.91 eV for the majority spin and 2.53 eV for the minority spin, which add in squares. In these sums the two spins have 0.23 and 0.94 states per eV and atom, with root-mean-square velocities of 4.29 and 1.84 × 10⁵ m/s. With one relaxation time, the current's spin polarisation is 14%, in favour of the majority spin."]}, "run_times": {"this_property": ["r²SCAN single point with band energies, 2 runs (6 atoms, 11×11×11 k-mesh, spin-polarised): 21 s (bands at 45 k-points) and 26 s (bands at 104 k-points) on 4 vCPUs (AMD EPYC).", "r²SCAN single point with band energies, 3 runs (6 atoms, 11×11×11 k-mesh, spin-polarised): from 12 s (bands at 220 k-points) to 18 s (bands at 320 k-points) on 16 vCPUs (AMD EPYC), summing to 46 s.", "BoltzTraP2, band interpolation and Boltzmann transport, 3 runs (6 atoms, 11 bands): from 8 s (45 irreducible k-points) to 8 s (220 irreducible k-points) on 4 vCPUs (Intel Xeon), summing to 24 s.", "Together these used 17 vCPU-minutes."]}}